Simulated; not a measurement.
{"formula": "HfZrSe4", "space_group": "C2/m", "property": "band gap", "method": {"name": "HSE06, without phonons or spin–orbit coupling, but for the values that name the coupling", "program": "dft"}, "notes": ["The change that spin–orbit coupling makes to the gap is from HSE06 made self-consistent with it.", "In our tests on 16 gaps under 4 eV, HSE06 with the coupling was 0.2 eV narrower than measured on average, and it can be 1 eV narrower in an ionic crystal.", "Coordinates of k are in the reciprocal axes of the conventional cell."], "structure": {"cell": {"a": 12.894, "b": 3.772, "c": 6.534, "beta": 99.74}, "sites": [["Hf", "2a", 0, 0, 0], ["Zr", "2d", 0, 0.5, 0.5], ["Se", "4i", 0.1232, 0, 0.3718], ["Se", "4i", 0.3773, 0, 0.1231]], "relaxed_in": "r²SCAN+rVV10", "starting_structure": "a calculated one from the Alexandria database"}, "values": {"band_gap_eV": 0.93, "gap_type": "indirect", "valence_top_at": "Γ", "conduction_bottom_at": "zone-boundary point k = (1, 0, 0)", "least_direct_gap_eV": 1.09, "least_direct_gap_at": "zone-boundary point k = (1, 0, 0)", "band_gap_with_spin_orbit_eV": 0.75, "least_direct_gap_with_spin_orbit_eV": 0.91}, "ground_state": {"method": "r²SCAN+rVV10", "program": "dft", "energy_above_hull_meV_per_atom": 10, "band_gap_eV": 0.59, "band_gap_with_spin_orbit_eV": 0.43, "magnetic_order": "none"}, "notes_on_the_results": {"notes": ["The remaining notes are on the crystal's structure and ground state.", "Another structure of this formula, one built by analogy in space group P2/m, lies 9 meV per atom below the crystal."], "on_the_method": {"known_error": "In our tests on 27 semiconductors to which it gave under 1 eV, HSE06 missed the measured gap by 0.2 eV on average."}}, "run_times": {"this_property": ["HSE06 single point with band energies, 2 runs (6 atoms): 13 s (30 k-points, bands at 1 k-point) and 32 s (96 k-points, bands at 3 k-points) on 16 vCPUs (AMD EPYC).", "HSE06+SOC single point with band energies (6 atoms, 30 k-points, bands at 1 k-point): 94 s on 16 vCPUs (AMD EPYC).", "Together these used 37 vCPU-minutes."]}}